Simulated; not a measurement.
{"formula": "Zr3Cu4Ge2", "space_group": "P-62m", "property": "phonon-limited electrical resistivity", "method": {"name": "Harmonic phonons and their coupling to the electrons by linear response in r²SCAN, without spin–orbit coupling, and then the Boltzmann equation, whose result our own script scales to the converged plasma energy", "program": "dft", "known_error": "In our tests it gave 0.35 to 1.6 times the measured resistivities of 37 compounds, and typically 0.85 times."}, "notes": ["The mesh of phonons stands for a supercell 12 Å wide. The electrons' smearing of 0.4 eV, with which the phonons were calculated, can hide a weak charge-density wave. For the sums over the Fermi surface, the phonons and their coupling were interpolated onto a much denser mesh.", "The resistivity that is given without an axis is the inverse of the conductivity's mean over directions, the mean free path is a mean too, and the plasma energy a root mean square.", "In our tests on 20 superconductors, λ in r²SCAN was typically 1.5 times the value inferred from experiment."], "caution": "Some of these results are doubtful; see the notes after them.", "values": {"resistivity_300K_microohm_cm": 77, "resistivity_by_axis_300K_microohm_cm": {"a": 80, "c": 73}, "resistivity_rise_300K_percent_per_K": 0.36, "resistivity_77K_microohm_cm": 12, "resistivity_of_8nm_wire_along_best_of_three_axes_300K_microohm_cm": 100, "current_weighted_mean_free_path_300K_nm": 5.3, "drude_lifetime_300K_fs": 14, "electronic_thermal_conductivity_by_wiedemann_franz_300K_W_per_m_K": 9.5, "plasma_energy_eV": 2.1, "plasma_energy_by_axis_eV": {"a": 2.1, "c": 2.2}, "root_mean_square_fermi_speed_1e6_m_per_s": 0.27, "states_of_both_spins_at_fermi_level_per_eV_per_atom": 0.37, "electron_phonon_coupling_lambda": 0.29, "transport_electron_phonon_coupling": 0.31, "phonon_energy_below_which_half_of_the_transport_coupling_lies_meV": 17, "phonon_energy_below_which_half_of_the_resistivity_at_77K_lies_meV": 16}, "structure": {"cell": {"a": 6.404, "c": 4.007}, "sites": [["Zr", "3f", 0.4081, 0, 0], ["Cu", "1a", 0, 0, 0], ["Cu", "3g", 0.7615, 0, 0.5], ["Ge", "2d", "1/3", "2/3", 0.5]], "relaxed_in": "r²SCAN", "starting_structure": "a calculated one from the Materials Project"}, "ground_state": {"method": "r²SCAN", "program": "dft", "energy_above_hull_meV_per_atom": 0, "magnetic_order": "none"}, "notes_on_the_results": {"notes": ["In μΩ cm, the resistivity is 1207 times the transport coupling, λ_tr, over the square of the plasma energy in eV, times 0.96 for how fully 300 K excites the phonons, and times 0.97 for the rest: the current favours the states that scatter least, and the bands change within kT of the Fermi level. The rise with temperature and the value at 77 K are by Ziman's formula, which at 77 K lay 10 to 80% above the full Boltzmann equation in our tests.", "The wire is a square one along c, the best of three directions at right angles, whose walls scatter every electron diffusely. Wires in other directions may differ: in our two tests on cubic metals, they gave up to 7% more in NiAl, and about twice as much in ReO₃.", "The mean free path isn't scaled to the converged plasma energy, and its convergence with the mesh for the Fermi surface wasn't checked. With an eighth of the points on the mesh for the Fermi surface, the resistivity comes out 3% lower, and changes by up to 10% along single directions, and the wire's differs by 18%. That is usually mostly the coarser mesh's own error, and no error bar. The full mesh's density of states is within 3% of the converged one. The phonons' own mesh wasn't refined. At q = (0, 0, 0.5) and q = (0.5, 0, 0.5) in the reciprocal axes of the cell that is given, where a distortion would double the primitive cell, the phonons are merely interpolated, so an instability there could be missed."]}, "run_times": {"this_property": ["r²SCAN single point, 2 runs (9 atoms): 4 s (96 k-points) and 16 s (768 k-points) on 4 vCPUs (AMD EPYC 9R45).", "r²SCAN relaxation (9 atoms, 324 k-points, 2 steps): 10 s on 4 vCPUs (Intel Xeon 6975P-C).", "r²SCAN DFPT electron–phonon coupling with its ground state, Boltzmann resistivity and Eliashberg equations (9 atoms, 324 k-points, 12-point q-mesh, 6,144-point fine k- and q-mesh): 72 min on 60 vCPUs (Intel Xeon).", "Together these used 72 vCPU-hours."]}}